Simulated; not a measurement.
{"formula": "Cu2Mn3Sn(PO4)6", "space_group": "P1", "property": "magnetic ground state among collinear orders", "method": {"name": "r²SCAN+U (U = 3 eV on Cu and 1.7 eV on Mn)", "program": "dft", "known_error": "On oxides and halides with a U in our tests, it told rightly whether a magnet has a net moment or is an antiferromagnet in 158 of 184, missed measured ordered moments by 0.3 μB on average, and gave an order to 10 of 11 that really have none. Its competing phases and elements may have used any of our builds. Put on one zero, their energies agreed within 0.13 meV per atom in nine of ten, but about one magnetic run in fifty ended in another state."}, "notes": ["The moments are spins alone, and a site's is that within a sphere whose radius is about 0.4 of its atom's shortest bond.", "A label such as Cu2 counts that element's sites, in the structure's order.", "The values with spin–orbit coupling rest on a further run, with no atom moved and the spins started along c. All the others leave it out.", "In our tests on ten oxides and oxychlorides of divalent Cu, the gap in r²SCAN with a U missed measured ones by 0.4 eV on average, and was from 1.0 too narrow to 0.4 too wide.", "Where Cu is beyond divalent, the gap and the moments can be false: r²SCAN with a U gave both to LaCuO₃, whose films are paramagnetic metals (Wang et al., arXiv:2504.07369, 2025).", "With a U, an order of the d orbitals can distort a crystal far more than it really does."], "caution": "Some of these results are doubtful; see the notes after them.", "values": {"magnetic_order": "ferrimagnetic", "kind_of_order_is_decided_in_this_method": true, "net_moment_μB_per_formula_unit": 3.0, "magnetisation_T": 0.081, "site_moments_μB": {"Cu2": -0.75, "Cu1": -0.75, "Mn1": 3.28, "Mn3": -2.53, "Mn2": 3.3, "O15": 0.03, "O19": -0.03, "O14": -0.05, "O2": -0.03, "O22": -0.04, "O9": 0.03, "O24": -0.05, "O7": -0.05}, "with_spin_orbit": {"sizes_of_spin_moments_μB": {"Cu": 0.75, "Mn": {"from": 2.53, "to": 3.3}}, "net_spin_moment_μB_per_formula_unit": 3.0}, "without_it_on_the_same_k_points": {"sizes_of_spin_moments_μB": {"Cu": 0.75, "Mn": {"from": 2.53, "to": 3.3}}, "net_spin_moment_μB_per_formula_unit": 3.0}, "list_of_orders": [{"order": "the ground state's order (spins opposed in all of the Cu2–Mn1 pairs at 2.92 Å, none of the Cu1–Mn3 pairs at 2.93 Å, all of the Mn1–Mn3 pairs at 4.37 Å, all of the Cu1–Mn1 pairs at 4.89 Å and all of the Cu2–Mn2 pairs at 4.92 Å)", "energy_meV_per_magnetic_atom": -7.1}, {"order": "spins opposed in all of the Cu2–Mn1 pairs at 2.92 Å, none of the Cu1–Mn3 pairs at 2.93 Å, all of the Mn1–Mn3 pairs at 4.37 Å, none of the Cu1–Mn1 pairs at 4.89 Å and all of the Cu2–Mn2 pairs at 4.92 Å", "energy_meV_per_magnetic_atom": -4.1}, {"order": "spins opposed in all of the Cu2–Mn1 pairs at 2.92 Å, none of the Cu1–Mn3 pairs at 2.93 Å, all of the Mn1–Mn3 pairs at 4.37 Å, all of the Cu1–Mn1 pairs at 4.89 Å and none of the Cu2–Mn2 pairs at 4.92 Å", "energy_meV_per_magnetic_atom": -3.8}, {"order": "Cu opposed to Mn (spins opposed in all of the Cu2–Mn1 pairs at 2.92 Å, all of the Cu1–Mn3 pairs at 2.93 Å, none of the Mn1–Mn3 pairs at 4.37 Å, all of the Cu1–Mn1 pairs at 4.89 Å and all of the Cu2–Mn2 pairs at 4.92 Å)", "energy_meV_per_magnetic_atom": -3.6}, {"order": "parallel spins", "energy_meV_per_magnetic_atom": 0}]}, "structure": {"cell": {"a": 8.266, "b": 8.284, "c": 8.558, "alpha": 93.32, "beta": 116.71, "gamma": 118.34}, "sites": [["Cu", "1a", 0, 0, 0], ["Cu", "1a", 0.0134, 0.5003, 0.5169], ["Mn", "1a", 0.2999, 0.3633, 0.6701], ["Mn", "1a", 0.2998, 0.8699, 0.168], ["Mn", "1a", 0.719, 0.1448, 0.8676], ["Sn", "1a", 0.7191, 0.6432, 0.3679], ["P", "1a", 0.1955, 0.4611, 0.2535], ["P", "1a", 0.2349, 0.956, 0.493], ["P", "1a", 0.4855, 0.2455, 0.0492], ["P", "1a", 0.5289, 0.7624, 0.9808], ["P", "1a", 0.789, 0.5427, 0.7605], ["P", "1a", 0.8034, 0.0678, 0.5587], ["O", "1a", 0.0202, 0.2599, 0.0878], ["O", "1a", 0.0474, 0.7502, 0.4653], ["O", "1a", 0.1606, 0.4476, 0.4146], ["O", "1a", 0.1775, 0.6204, 0.1893], ["O", "1a", 0.2038, 0.9496, 0.3017], ["O", "1a", 0.2081, 0.1125, 0.5503], ["O", "1a", 0.3066, 0.0829, 0.0725], ["O", "1a", 0.3541, 0.5996, 0.7903], ["O", "1a", 0.3751, 0.3228, 0.9182], ["O", "1a", 0.4122, 0.8269, 0.0331], ["O", "1a", 0.4139, 0.4893, 0.3101], ["O", "1a", 0.4464, 0.9811, 0.6425], ["O", "1a", 0.5612, 0.4965, 0.6759], ["O", "1a", 0.5934, 0.1704, 0.9902], ["O", "1a", 0.5979, 0.0393, 0.41], ["O", "1a", 0.6672, 0.7141, 0.1344], ["O", "1a", 0.6772, 0.4006, 0.2456], ["O", "1a", 0.7031, 0.9265, 0.9515], ["O", "1a", 0.8105, 0.3823, 0.8279], ["O", "1a", 0.8289, 0.9007, 0.5224], ["O", "1a", 0.8355, 0.0799, 0.7536], ["O", "1a", 0.8369, 0.5522, 0.6012], ["O", "1a", 0.9537, 0.7414, 0.9187], ["O", "1a", 0.9949, 0.2658, 0.5861]], "relaxed_in": "r²SCAN+U (U = 3 eV on Cu and 1.7 eV on Mn)", "starting_structure": "a calculated one from the Alexandria database"}, "ground_state": {"method": "r²SCAN+U", "program": "dft", "energy_above_hull_meV_per_atom": 58}, "notes_on_the_results": {"notes": ["By their coarse meshes of k-points, the list's energies can be several meV off.", "The crystal's relaxation began in space group R3 with 36 atoms in the primitive cell, and didn't keep that symmetry.", "Spins are opposed in all of the Cu2–Mn1 pairs at 2.92 Å and in none of the Cu1–Mn3 pairs at 2.93 Å.", "This is the lowest state found from 67 collinear starts. The list's distances and energies, per Cu or Mn atom, are from rougher runs with fewer k-points, on the structure relaxed from parallel spins. With the two compared states relaxed and with the full k-points, this state lies 7.7 meV per Cu or Mn atom below parallel spins. The list leaves out further states, from −3.7 up.", "The electrons with a U may settle in several states, and this is the lowest that a search found in this cell. The orbitals with a U have less symmetry than the starting structure, and the atoms were free to follow. A run that starts from free atoms' orbitals, with high parallel spins, ends instead in a metal. That lies 13 meV per atom above the lowest state that a search of the orbitals finds, with both on a starting guess that a learned potential had relaxed and DFT hadn't."]}}